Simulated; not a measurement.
{"formula": "FeNpBr6", "space_group": "P-31m", "property": "effective masses", "method": {"name": "r²SCAN+U+rVV10 without spin–orbit coupling or phonons, as the bare bands' conductivity masses, averaged over each edge's carriers at 300 K", "program": "The DFT code and BoltzTraP2 26.3.1"}, "notes": ["A carrier's mass is the harmonic mean over directions.", "The distance to the next band is the least at one k-point, among the states within 0.1 eV of the edge.", "The masses are averaged over magnetic domains.", "The moments are held in their order, which a real crystal may have lost at 300 K. Another order, even of nearly the same energy, can halve or double a heavy mass.", "Values are capped at 50 mₑ. A heavier mass is only rough, and the interpolation's noise can make it far too light.", "These masses can depend strongly on the U, and with the same U two codes differed by a quarter in one of our tests. Real carriers in such a crystal may hop as small polarons, which are left out.", "In reality an actinide's 5f bands are much changed by spin–orbit coupling and by correlation, which are left out, so the figures for any edge that is made of them are only a rough guide.", "The remaining notes are on the crystal's structure and ground state.", "A partly filled 5f shell has several states in r²SCAN, and a calculation can end in one that is up to 0.1 eV per atom above the lowest, with another gap and another ranking of the magnetic orders.", "The ground state's moments on neptunium are the spins alone, without the orbital moments that spin–orbit coupling brings. The real moments on neptunium, and their order, may be quite different, or they may vanish.", "r²SCAN puts the filled 5f levels of neptunium too high and the empty ones too low, so the real gap may be much wider than r²SCAN's, as it was by 1.5 to 2 eV in our tests of three dioxides.", "r²SCAN+U+rVV10 can choose the wrong magnetic order, or give one to a crystal that really has none."], "caution": "Some of these results are doubtful; see the notes after them.", "values": {"electron_mass_mₑ": 17, "electron_masses_by_direction_mₑ": {"in the ab plane": "over 50", "along c": 7.2}, "electron_density_of_states_mass_mₑ": 11, "effective_density_of_conduction_states_at_300_K_per_cm3": 9.1e+20, "distance_to_the_next_conduction_band_of_its_spin_eV": 0.08, "hole_mass_mₑ": 5.5, "hole_masses_by_direction_mₑ": {"in the ab plane": 6.9, "along c": 3.8}, "hole_density_of_states_mass_mₑ": 4.9, "effective_density_of_valence_states_at_300_K_per_cm3": 2.7e+20, "distance_to_the_next_valence_band_of_its_spin_eV": 0.07}, "structure": {"cell": {"a": 6.672, "c": 6.571}, "sites": [["Fe", "1a", 0, 0, 0], ["Np", "1b", 0, 0, 0.5], ["Br", "6k", 0.321, 0, 0.2338]], "relaxed_in": "r²SCAN+U+rVV10 (U = 2.5 eV on Fe)", "starting_structure": "a calculated one from the Alexandria database"}, "ground_state": {"method": "r²SCAN+U+rVV10", "program": "dft", "energy_above_hull_meV_per_atom": 0, "magnetic_order": "antiferromagnetic"}, "notes_on_the_results": {"notes": ["Electrons: 55 mₑ in the ab plane and 7.17 along c, with a harmonic mean of 17.1. Their density-of-states mass, with all bands and valleys, is 11.0 mₑ. At the edge's own wavevector, the next band of its spin lies 0.16 eV higher. Among the states within 0.1 eV of the edge, that vertical distance falls to about 0.08 eV.", "The gap of these bands, 1.52 eV, is well under HSE06's, 2.72, so their edges may be other states than the real ones, or have other shapes.", "The magnetic cell is twice as large as the crystal's primitive cell. That folds the bands, so the next band can be the same one, brought from another wavevector.", "The remaining notes are on the crystal's structure and ground state.", "The crystal's relaxation began in space group C2/m with 8 atoms in the primitive cell, and ended within 0.03 Å of the higher symmetry of space group P-31m."], "on_the_method": {"known_error": "We have no test on magnets or on bands as narrow as its electrons' and holes', whose masses depend strongly on the functional and the U, and whose real carriers often hop as small polarons."}}, "run_times": {"this_property": ["r²SCAN+U+rVV10 single point with band energies, 4 runs (16 atoms, 96 k-points, spin-polarised): from 5.0 min (bands at 320 k-points) to 11 min (bands at 302 k-points) on 16 vCPUs, summing to 27 min.", "BoltzTraP2, band interpolation and Boltzmann transport (16 atoms, 16 bands, 312 irreducible k-points): 5 s on 4 vCPUs (Intel Xeon).", "Together these used 7.3 vCPU-hours."]}}